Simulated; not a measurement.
{"formula": "YFe10Si2", "space_group": "Immm", "property": "electric field gradients and quadrupole couplings", "method": {"name": "r²SCAN", "program": "dft", "known_error": "In our tests on 74 crystals, none a known magnet or with a U, 83 quadrupole couplings lay typically 10% from the measured ones, but small ones can be far off, and in four salts with nearly degenerate d orbitals Fe's Mössbauer splittings were mostly 1.6 to 3 times too large."}, "notes": ["The gradients are for atoms at rest. Vzz is the tensor's principal value of largest size. A site's number counts its element's sites in the structure's order.", "The gradients are those of the magnetic state, whose order, uneven filling of the orbitals or slight distortion can give a site a gradient or an asymmetry that the structure's symmetry forbids. Where it makes a site's atoms differ, the largest is given.", "The remaining notes are on the crystal's structure and ground state.", "r²SCAN puts the magnetic metals Cr, Fe and Co too low in energy beside many of their compounds, so one that has been made can seem unstable, most of all where that element is among its competing phases.", "r²SCAN can give a metal moments that are too large, or that the real one lacks, and can choose the wrong order."], "caution": "Some of these results are doubtful; see the notes after them.", "structure": {"cell": {"a": 4.776, "b": 8.366, "c": 8.423}, "sites": [["Y", "2a", 0, 0, 0], ["Fe", "4g", 0, 0.3557, 0], ["Fe", "4h", 0, 0.2843, 0.5], ["Fe", "4i", 0, 0, 0.3594], ["Fe", "8k", 0.25, 0.25, 0.25], ["Si", "4j", 0.5, 0, 0.2335]], "relaxed_in": "r²SCAN", "starting_structure": "a calculated one from the Materials Project"}, "values": {"sites": {"Y": {"Vzz_1e21_V_per_m2": 5.36, "asymmetry": 0.82}, "Fe1": {"Vzz_1e21_V_per_m2": 0.99, "asymmetry": 0.95, "Vzz_axis": "along a"}, "Fe2": {"Vzz_1e21_V_per_m2": 6.68, "asymmetry": 0.91, "Vzz_axis": "along b"}, "Fe3": {"Vzz_1e21_V_per_m2": 4.78, "asymmetry": 0.9, "Vzz_axis": "along a"}, "Fe4": {"Vzz_1e21_V_per_m2": -5.1, "asymmetry": 0.82, "Vzz_axis": "at 25° to its shortest bond (to Fe)"}, "Si": {"Vzz_1e21_V_per_m2": -3.11, "asymmetry": 0.64}}}, "ground_state": {"method": "r²SCAN", "program": "dft", "energy_above_hull_meV_per_atom": 38, "magnetic_order": "ferromagnetic"}, "notes_on_the_results": {"notes": ["By Löwdin's projections, Fe2's d orbitals hold 6.74 electrons, and dxy + dx²−y² − (dxz + dyz)/2 − dz² is +0.15, with z along the axis of Vzz; Fe3's d orbitals hold 6.71 electrons, and dxy + dx²−y² − (dxz + dyz)/2 − dz² is +0.16, with z along the axis of Vzz; Fe4's d orbitals hold 6.85 electrons, and dxy + dx²−y² − (dxz + dyz)/2 − dz² is −0.07, with z along the axis of Vzz. These counts move charge from anions to cations, so they compare only between sites with like neighbours, and to about 0.03 electron. A positive imbalance makes Vzz more positive, but uneven p orbitals, which aren't counted, often outweigh it.", "At Y and Si, a coarser mesh of k-points may change the gradient by up to a quarter, or by 0.04 × 10²¹ V/m² where it is small.", "Where the asymmetry is near 1, Vzz's sign and axis say little."]}, "run_times": {"this_property": ["r²SCAN single point with electric field gradients, 2 runs (13 atoms, spin-polarised): 40 s (540 k-points) and 96 s (1,215 k-points) on 16 vCPUs (AMD EPYC).", "r²SCAN single point (13 atoms, 540 k-points, spin-polarised): 67 s on 16 vCPUs (AMD EPYC).", "Together these used 54 vCPU-minutes."]}}